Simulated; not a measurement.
{"formula": "Nb2FeNiSn2", "space_group": "I-42d", "property": "Raman spectrum", "method": {"name": "harmonic modes at Γ, from force constants, Born charges and Raman tensors by perturbation theory in r²SCAN, with Placzek's formula for a powder's areas at 532 nm and 300 K, off resonance", "program": "The DFT code, with our own scripts for the modes, their symmetries and their areas", "known_error": "In our tests on 40 insulators, half of 110 measured Raman lines were met within 1.4%, and nine in ten within 7%; the line of largest area was the one that is measured strongest in 8 of 10 crystals (whose spectra we took from memory), and no efficiency was set against a measured one."}, "notes": ["Strongest means of largest area. Widths aren't calculated, and a narrow line may stand taller.", "Stability away from Γ wasn't calculated.", "The values leave out spin–orbit coupling.", "The remaining notes are on the crystal's structure and ground state.", "In an intermetallic compound, boride, carbide or silicide of a transition metal, the gap in r²SCAN can be too wide as well as too narrow."], "caution": "Some of these results are doubtful; see the notes after them.", "structure": {"cell": {"a": 5.955, "c": 11.897}, "sites": [["Nb", "8d", 0.2378, 0.25, 0.125], ["Fe", "4a", 0, 0, 0], ["Ni", "4b", 0, 0, 0.5], ["Sn", "8d", 0.745, 0.25, 0.125]], "relaxed_in": "r²SCAN", "starting_structure": "a calculated one from the Open Quantum Materials Database"}, "values": {"lines_allowed_by_symmetry": 20, "strongest_line_cm-1": 206, "strongest_line_percent_of_area": 38, "strongest_line_efficiency_1e-9_per_cm_per_sr": 10000, "total_efficiency_1e-9_per_cm_per_sr": 27000, "lines": [{"frequency_cm-1": 96, "symmetry": "B2", "area_percent_of_strongest": 17, "kinetic_energy_and_motion": "Sn 60%, Nb 32%"}, {"frequency_cm-1": 101, "symmetry": "B1", "area_percent_of_strongest": 9, "kinetic_energy_and_motion": "Sn 61%, Nb 32%"}, {"frequency_cm-1": 102, "symmetry": "E", "area_percent_of_strongest": 1, "kinetic_energy_and_motion": "Sn 61%, Nb 29%"}, {"frequency_cm-1": 114, "symmetry": "A1", "area_percent_of_strongest": 2, "kinetic_energy_and_motion": "Sn 64%, Nb 36%"}, {"frequency_cm-1": 153, "symmetry": "E", "area_percent_of_strongest": 1, "kinetic_energy_and_motion": "Sn 87%"}, {"frequency_cm-1": 185, "symmetry": "E", "area_percent_of_strongest": 2, "kinetic_energy_and_motion": "Nb 95%"}, {"frequency_cm-1": 196, "symmetry": "B2", "area_percent_of_strongest": 13, "kinetic_energy_and_motion": "Nb 52%, Ni 26%"}, {"frequency_cm-1": 199, "symmetry": "B1", "area_percent_of_strongest": "<1", "kinetic_energy_and_motion": "Nb 46%, Ni 36%"}, {"frequency_cm-1": 204, "symmetry": "E", "area_percent_of_strongest": 6, "kinetic_energy_and_motion": "Nb 51%, Ni 31%"}, {"frequency_cm-1": 206, "symmetry": "E", "area_percent_of_strongest": 100, "kinetic_energy_and_motion": "Nb 51%, Sn 41%"}, {"frequency_cm-1": 208, "symmetry": "B2", "area_percent_of_strongest": 35, "kinetic_energy_and_motion": "Nb 49%, Sn 44%"}, {"frequency_cm-1": 239, "symmetry": "E", "area_percent_of_strongest": 8, "kinetic_energy_and_motion": "Ni 73%"}, {"frequency_cm-1": 244, "symmetry": "E", "area_percent_of_strongest": 3, "kinetic_energy_and_motion": "Ni 35%, Sn 32%, Fe 17%"}, {"frequency_cm-1": 244, "symmetry": "A1", "area_percent_of_strongest": "<1", "kinetic_energy_and_motion": "Nb 64%, Sn 36%"}, {"frequency_cm-1": 248, "symmetry": "B2", "area_percent_of_strongest": 11, "kinetic_energy_and_motion": "Fe 67%, Sn 21%"}, {"frequency_cm-1": 252, "symmetry": "B1", "area_percent_of_strongest": 4, "kinetic_energy_and_motion": "Ni 39%, Sn 31%, Nb 22%"}, {"frequency_cm-1": 257, "symmetry": "E", "area_percent_of_strongest": 19, "kinetic_energy_and_motion": "Fe 59%, Ni 22%"}, {"frequency_cm-1": 257, "symmetry": "B2", "area_percent_of_strongest": 11, "kinetic_energy_and_motion": "Ni 52%, Nb 22%, Sn 20%"}, {"frequency_cm-1": 280, "symmetry": "E", "area_percent_of_strongest": 22, "kinetic_energy_and_motion": "Fe 80%"}, {"frequency_cm-1": 289, "symmetry": "B1", "area_percent_of_strongest": "<1", "kinetic_energy_and_motion": "Fe 78%, Ni 21%"}], "optical_modes_by_where_symmetry_allows_them": {"Raman": "2A1 + 4B1", "Raman and infrared": "5B2 + 9E", "neither Raman nor infrared": "4A2"}, "mean_electronic_permittivity": 24.25}, "ground_state": {"method": "r²SCAN", "program": "dft", "energy_above_hull_meV_per_atom": 0, "magnetic_order": "none"}, "notes_on_the_results": {"notes": ["A spectrum might not resolve the strongest and the line at 208.0 cm⁻¹. As one line, they would have an efficiency of 13684 × 10⁻⁹ per cm and steradian, but only vibrations that symmetry makes equal count as one line here.", "With a least direct gap of only 0.98 eV in r²SCAN, the Raman strengths are rough, and in our test a gap of 1.2 eV gave ZnO the wrong strongest line. They grow fast as a gap narrows, so any error in the gap shows in them, and a laser of 2.33 eV that is near the real gap, or above it, gives other strengths, by resonance.", "Polar modes are given at their transverse frequencies, with only the Raman area that is scattered within about 15 cm⁻¹ of those. Their longitudinal and oblique waves scatter at other frequencies, up to 323 cm⁻¹, and are left out of the lines, the total and the shares."]}, "run_times": {"this_property": ["r²SCAN DFPT Γ-point phonons, permittivity and Born charges with their ground state (12 atoms, 147 k-points, further k-points of its own for the field's response): 80 s on 16 vCPUs (AMD EPYC).", "r²SCAN DFPT Raman tensors and χ⁽²⁾ with their ground state (12 atoms, 4×4×4 k-mesh, 8×8×8 k-mesh for the density and further k-points of its own for the field's response): 3.5 min on 16 vCPUs (AMD EPYC).", "Together these used 78 vCPU-minutes."]}}